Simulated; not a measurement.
{"formula": "Cd(HF)(AsF6)2", "space_group": "P2_1/c", "property": "point defect", "of": {"defect": "Cd vacancy"}, "method": {"name": "r²SCAN supercell at one k-point, searched from several starting structures in PBEsol, corrected for its size, and set against HSE06's band edges", "program": "VASP 6.6.1, with our DFT code for the band edges and the permittivity, and pydefect 0.10.1 for the correction"}, "notes": ["Only the nearest neighbours are listed, so longer bonds may be left out.", "The remaining notes are on the crystal's structure and ground state.", "The gap of a halide in r²SCAN is typically 25 to 35% too narrow, by our tests."], "caution": "Some of these results are doubtful; see the notes after them.", "structure": {"cell": {"a": 9.411, "b": 9.345, "c": 10.562, "beta": 104.02}, "sites": [["Cd", "4e", 0.2571, 0.1718, 0.0111], ["As", "4e", 0.0036, 0.6252, 0.2986], ["As", "4e", 0.4919, 0.6667, 0.6766], ["H", "4e", 0.1876, 0.036, 0.5941], ["F", "4e", 0.0476, 0.2249, 0.0756], ["F", "4e", 0.0487, 0.5252, 0.176], ["F", "4e", 0.1054, 0.2588, 0.8166], ["F", "4e", 0.1063, 0.5118, 0.4203], ["F", "4e", 0.1485, 0.0214, 0.2054], ["F", "4e", 0.1502, 0.7341, 0.3126], ["F", "4e", 0.2402, 0.0773, 0.5381], ["F", "4e", 0.3452, 0.723, 0.1569], ["F", "4e", 0.3497, 0.0654, 0.8178], ["F", "4e", 0.3896, 0.5407, 0.5676], ["F", "4e", 0.3954, 0.2069, 0.2201], ["F", "4e", 0.4582, 0.5799, 0.807], ["F", "4e", 0.4621, 0.253, 0.9587]], "relaxed_in": "r²SCAN", "starting_structure": "a measured one from the Crystallography Open Database"}, "values": {"stable_charges": null, "transition_levels": null, "formation_energy_with_fermi_level_at_valence_band_top_eV": null, "formation_energy_with_fermi_level_in_mid_gap_eV": null}, "ground_state": {"method": "r²SCAN", "program": "our DFT code", "energy_above_hull_meV_per_atom": 0, "magnetic_order": "none"}, "notes_on_the_results": {"notes": ["Charges from +2 to −2 were calculated, in a supercell of 68 atoms whose images lie 9.3 Å apart. There, at one mean-value k-point, away from Γ, VASP relaxed 53 defect structures with PBEsol, and then, with r²SCAN, the best at each charge that the defect held. A relaxation stops, often at its first step in the second functional, once it is predicted to gain under 4 meV more in the first or 8 meV in the second, and that gain is counted. One that runs out of steps may have up to 50 meV left. The size correction (after Kumagai and Oba) uses a static permittivity taken as 4.4 to 8.2 by axis. In our DFT code's perturbation theory with r²SCAN a polar vibration is too near zero in frequency to fix the permittivity, and that vibration is taken as real and very soft.", "The band edges are HSE06's, by our DFT code, 7.0 eV apart. Aligned by the mean electrostatic potential, HSE06's valence-band top lies 1.16 eV below r²SCAN's, and its conduction-band bottom 0.47 eV above r²SCAN's, whose gap is 5.35 eV with the supercell's settings. Unless it is said below, a deep level stays put while those edges move, so its depth changes by that edge's shift.", "The defect's levels aren't settled, since at a charge of +2 and 0 the whole cell rearranged. Started from the same rearrangement, the perfect supercell gains nothing that matters in PBEsol, so the rearrangement is the defect's own, and reaches too far for this cell.", "The study goes on without counting those runs of the defect, so none of the numbers below is settled. As the Fermi level rises through the gap, the defect's charge goes from 0 to −1, then −2. (0/−1) isn't settled: it comes out 0.58 eV above the valence-band top and 6.41 eV below the conduction-band bottom, but would move towards the trapped hole's level by as much as that one is too deep. The crossing (0/−2) doesn't depend on that, and lies 2.18 eV above the valence-band top. (−1/−2) lies 3.79 eV above the valence-band top and 3.20 eV below the conduction-band bottom: its hole traps itself on a pair of F that were 2.43 Å apart. That comes from the closed shell's own orbital, counted from the band edge, which avoids the self-interaction that spreads such a carrier. This level moves with that edge, so HSE06's shift is no part of its depth.", "At a charge of −2, its 8 nearest F (at first 2.26 to 2.60 Å away) move by up to 0.5 Å outwards and 0.2 Å inwards. At a charge of 0, one F atom nearby moves 2.5 Å, into the empty site, and then has 2 F at 1.57 to 1.85 Å. At a charge of −1 the defect has the trapped hole. It is shared by two F, which close from 2.43 to 1.97 Å and hold 58% and 41% of its orbital.", "Formation energy, not settled: 0.55 eV with the Fermi level in mid-gap (3.47 eV at the valence-band top and −6.14 eV at the conduction-band bottom), under the conditions of growth that favour the defect most, with a chemical potential, counted from the element at 0 K, of −6.25 eV for Cd, in equilibrium with F₂ gas at 1000 K and 1 bar, solid AsF₅ from the Materials Project and solid AsHF₆ from our own calculations. Under the conditions that favour it least, it costs 3.41 eV more. Where the energy is below zero, the defect would form until it had moved the Fermi level.", "At a charge of −1 the defect can capture an electron from the conduction-band bottom, which frees 3.20 eV. Its luminescence isn't settled, since its levels aren't, so these numbers are only for information. The atoms then move, by 4.7 amu^½ Å in mass-weighted distance, and give 2.37 eV to phonons, so the emission peaks at 0.84 eV. Of that relaxation, 0.50 eV is the correction for the cell's size, mostly for the ions' polarisation beyond it. The motion and its forces are only those within the cell. By the forces that set off that motion, the phonons' mean energy is 62 meV, and so the Huang–Rhys factor is 38. That makes the band 0.90 eV wide at half its height in the cold, and 0.99 eV at 300 K. The two states' parabolas cross 0.07 eV up, which is the classical barrier to capture without light. Any error in HSE06's gap passes into these energies.", "At a charge of +2 and 0 at least one starting structure didn't settle, or rearranged the whole cell, and is left out. At a charge of 0 or above, the vacancy's holes can bond the anions around it in many ways. So further starting structures brought those anions together, or moved one towards the empty site. The most promising new structures, if any, were also relaxed in r²SCAN, and count where it finds them clearly lower. A still lower one isn't ruled out.", "These further numbers aren't settled. States at a charge of +2 and 0 aren't counted, since the whole cell rearranged. If they are counted, then by r²SCAN's own states, at +2, +1, 0, −1 and −2, without the trapped one, (+2/0) lies 0.50 eV above the valence-band top, and (0/−2) lies 2.46 eV above the valence-band top."], "on_the_method": {"known_error": "This sort of defect wasn't checked systematically, but donors' levels deeper than 0.1 eV were 0.4 eV from measured ones on average, and anion vacancies' 0.6 eV; formation energies were 0.5 eV off for Schottky and Frenkel pairs, nearly all in halides, and a like calculation of neutral oxygen vacancies was 0.8 eV off."}}, "run_times": {"this_property": ["Our DFT code, r²SCAN single point (68 atoms, 12 k-points): 10 s on 16 vCPUs (AMD EPYC).", "Our DFT code, HSE06 single point with band energies (68 atoms, 6 k-points, bands at 1 k-point): 4.4 min on 32 vCPUs (Intel Xeon).", "Our DFT code, r²SCAN single point with band energies (68 atoms, 3×3×3 k-mesh, bands at 4 k-points): 13 s on 16 vCPUs (AMD EPYC).", "Our DFT code, r²SCAN DFPT Γ-point phonons, permittivity and Born charges with their ground state (68 atoms, 12 k-points, further k-points of its own for the field's response): 5.4 min on 16 vCPUs (AMD EPYC).", "pydefect, finite-size charge corrections, 43 runs: 2 to 5 s each on 4 vCPUs, summing to 1.9 min.", "Its runs, timed or not, include those on the perfect crystal, and any on an element, but not those behind its hull of competing phases."]}}